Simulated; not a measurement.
{"series": "one dangling bond's passivants (at H191, a dangling bond on O, backed by three Hf) in a stack of amorphous HfO₂ on monolayer MoS₂, by the passivant", "what_changes": "the passivant", "about": "These values are gathered from the members' own records, and the series may have further members that aren't given here. A pair of members is compared in the methods that have both. The methods disagree on it if two put it in opposite orders, each by more than any stated margin, and it's otherwise too close to tell if one is within that margin. Signs are counted likewise. A percentage is null where the mean size is within the margin. Agreement between methods doesn't show that they're right.", "quantities": [{"quantity": "the binding energy against the free atoms or radicals, in eV, with the Fermi level at mid-gap in monolayer MoS₂", "methods_and_checks": ["Plane-wave PAW DFT, with waves that fade out about a cutoff of 510 eV and end at 561, the one k-point (¼, ¼, ¼) and 0.01 eV of Gaussian smearing. The meta-GGA r²SCAN and the screened hybrid HSE06 each relaxed all the atoms, at a fixed lattice. In this stack r²SCAN has rVV10 and HSE06 has D3(BJ), and the others have no dispersion. In the model that corrects for periodic images, the sheet has its bulk crystal's permittivities over one layer's spacing, and a further 0.6 Å of vacuum, with smoothed edges, parts it from the insulator on each side. That width was fitted to the far atoms' potentials in 58 charged states of such stacks with glasses, and in five with h-BN. The learned potential PET-MAD proposed the forms. Each defect is in its lowest held charge, and a group such as OH is whole unless a note says otherwise. A layer's band edges are calculated apart, in the same functional on a k-mesh, and lined up by the potential at its inner atoms. They are the bulk material's, and lack a thin layer's confinement, though a monolayer's are those of the lone sheet. A crystal's have r²SCAN's shift from spin–orbit coupling, which nothing else has, and a glass's lie in the tails of its bands. Against 10 measured activation energies of H₂'s reaction with dangling bonds and of the H's loss, with zero-point terms, HSE06 was 0.35 eV off on average (16% of their size). That missed our marks, but beat predicting no change between like cases. The others' mean misses were: HISS 0.36 eV (17%), r²SCAN 0.39 eV (18%). At the Si and Ge of a channel, its barriers counted from H₂ in the gas were on average 0.33 eV too low (21%), and its energies to free an H atom 0.48 eV too high (18%). Some of the measured barriers count from H₂ dissolved in the oxide, which could move that first error by 0.1 eV (6%) either way. Those are all in Si, SiGe, SiC or SiO₂, and no other material's, passivant's or step's energy was checked. r²SCAN's anharmonic X–H stretches were on average 2.6% from 12 measured ones, some of them on free surfaces. That failed our check, as it did no better between like cases than predicting no change. Against 10 measured levels of dangling bonds at Si and SiC under SiO₂, HSE06 was 0.58 eV off on average (28% of the gap). That failed our check, as it did no better between like cases than predicting no change. On Si its +1/0 levels were on average 0.31 eV too low (28%), and its 0/−1 levels 0.13 eV too high (12%). On SiC those of a C adatom over a second-layer C, which may not be the measured centre, were 2.01 eV too high (62%). Against 46 measured levels of main-group defects in bulk crystals, placed in the middle of such stacks' channels, HSE06 gave a value for 43, and was 0.13 eV off on average (7% of the gap). That missed our marks, but beat predicting no change between like cases. Against 24 measured levels of transition metals placed likewise, HSE06 was 0.18 eV off on average (13% of the gap). That passed our check. Against 9 measured levels in insulators, which are less surely assigned, HSE06 gave a value for 7, and was 0.54 eV off on average (8% of the insulator's calculated gap), mostly too low. That missed our marks, but beat predicting no change between like cases. Against 36 measured valence offsets at insulators, HSE06 was 0.73 eV off on average (36% of their size), mostly too low. That missed our marks, but beat predicting no change between like cases. HSE06's isotropic hyperfine couplings were a median of 22% from 9 measured ones. That missed our marks, but beat predicting no change between like cases."], "members": [{"member": "CH₃", "note": "At mid-gap HSE06 has the charge −1 when bare, and 0 with the passivant. The stack was built round an H atom at this site, so a larger passivant may have less room than one that was there as the insulator grew. ", "HSE06": 2.45, "HISS": 2.0, "r²SCAN": 1.94}, {"member": "H", "note": "At mid-gap HSE06 has the charge −1 when bare, and 0 with the passivant. ", "HSE06": 3.99, "HISS": 4.06, "r²SCAN": 3.73}, {"member": "OH", "note": "At mid-gap HSE06 has the charge −1 when bare, and 0 with the passivant. The stack was built round an H atom at this site, so a larger passivant may have less room than one that was there as the insulator grew. In HSE06 the passivant isn't only a cap, as it also bonds to other atoms: in charge 0, Hf53. Such a charge's energies aren't those of one bond. ", "HSE06": 1.51, "HISS": 1.26, "r²SCAN": 1.29}], "agreement": {"margin": 0.05, "all methods": {"on_each_member's_sign": {"agree": 3, "disagree": 0}, "on_each_pair's_order": {"agree": 3, "disagree": 0}}, "HISS against HSE06": {"on_each_member's_sign": {"agree": 3, "disagree": 0}, "on_each_pair's_order": {"agree": 3, "disagree": 0}, "mean_difference": -0.21, "mean_absolute_difference_as_percent_of_the_mean_size": 9.7, "mean_absolute_difference_in_changes_between_members_as_percent_of_their_mean_size": 21.0}, "r²SCAN against HSE06": {"on_each_member's_sign": {"agree": 3, "disagree": 0}, "on_each_pair's_order": {"agree": 3, "disagree": 0}, "mean_difference": -0.33, "mean_absolute_difference_as_percent_of_the_mean_size": 12.5, "mean_absolute_difference_in_changes_between_members_as_percent_of_their_mean_size": 11.7}}}, {"quantity": "the energy that passivation takes up, in eV, with atoms exchanged with their elements and the Fermi level at mid-gap in monolayer MoS₂", "methods_and_checks": ["Plane-wave PAW DFT, with waves that fade out about a cutoff of 510 eV and end at 561, the one k-point (¼, ¼, ¼) and 0.01 eV of Gaussian smearing. The meta-GGA r²SCAN and the screened hybrid HSE06 each relaxed all the atoms, at a fixed lattice. In this stack r²SCAN has rVV10 and HSE06 has D3(BJ), and the others have no dispersion. In the model that corrects for periodic images, the sheet has its bulk crystal's permittivities over one layer's spacing, and a further 0.6 Å of vacuum, with smoothed edges, parts it from the insulator on each side. That width was fitted to the far atoms' potentials in 58 charged states of such stacks with glasses, and in five with h-BN. The learned potential PET-MAD proposed the forms. Each defect is in its lowest held charge, and a group such as OH is whole unless a note says otherwise. A layer's band edges are calculated apart, in the same functional on a k-mesh, and lined up by the potential at its inner atoms. They are the bulk material's, and lack a thin layer's confinement, though a monolayer's are those of the lone sheet. A crystal's have r²SCAN's shift from spin–orbit coupling, which nothing else has, and a glass's lie in the tails of its bands. Against 10 measured activation energies of H₂'s reaction with dangling bonds and of the H's loss, with zero-point terms, HSE06 was 0.35 eV off on average (16% of their size). That missed our marks, but beat predicting no change between like cases. The others' mean misses were: HISS 0.36 eV (17%), r²SCAN 0.39 eV (18%). At the Si and Ge of a channel, its barriers counted from H₂ in the gas were on average 0.33 eV too low (21%), and its energies to free an H atom 0.48 eV too high (18%). Some of the measured barriers count from H₂ dissolved in the oxide, which could move that first error by 0.1 eV (6%) either way. Those are all in Si, SiGe, SiC or SiO₂, and no other material's, passivant's or step's energy was checked. r²SCAN's anharmonic X–H stretches were on average 2.6% from 12 measured ones, some of them on free surfaces. That failed our check, as it did no better between like cases than predicting no change. Against 10 measured levels of dangling bonds at Si and SiC under SiO₂, HSE06 was 0.58 eV off on average (28% of the gap). That failed our check, as it did no better between like cases than predicting no change. On Si its +1/0 levels were on average 0.31 eV too low (28%), and its 0/−1 levels 0.13 eV too high (12%). On SiC those of a C adatom over a second-layer C, which may not be the measured centre, were 2.01 eV too high (62%). Against 46 measured levels of main-group defects in bulk crystals, placed in the middle of such stacks' channels, HSE06 gave a value for 43, and was 0.13 eV off on average (7% of the gap). That missed our marks, but beat predicting no change between like cases. Against 24 measured levels of transition metals placed likewise, HSE06 was 0.18 eV off on average (13% of the gap). That passed our check. Against 9 measured levels in insulators, which are less surely assigned, HSE06 gave a value for 7, and was 0.54 eV off on average (8% of the insulator's calculated gap), mostly too low. That missed our marks, but beat predicting no change between like cases. Against 36 measured valence offsets at insulators, HSE06 was 0.73 eV off on average (36% of their size), mostly too low. That missed our marks, but beat predicting no change between like cases. HSE06's isotropic hyperfine couplings were a median of 22% from 9 measured ones. That missed our marks, but beat predicting no change between like cases."], "members": [{"member": "CH₃", "note": "At mid-gap HSE06 has the charge −1 when bare, and 0 with the passivant. The stack was built round an H atom at this site, so a larger passivant may have less room than one that was there as the insulator grew. ", "HSE06": -1.22, "HISS": -1.0, "r²SCAN": -0.75}, {"member": "Cl in place of the O", "note": "At mid-gap HSE06 has the charge −1 when bare, and 0 with the passivant. ", "HSE06": -0.73, "HISS": -0.43, "r²SCAN": -0.31}, {"member": "F in place of the O", "note": "At mid-gap HSE06 has the charge −1 when bare, and 0 with the passivant. ", "HSE06": -2.26, "HISS": -2.5, "r²SCAN": -2.02}, {"member": "H", "note": "At mid-gap HSE06 has the charge −1 when bare, and 0 with the passivant. ", "HSE06": -1.73, "HISS": -1.8, "r²SCAN": -1.39}, {"member": "OH", "note": "At mid-gap HSE06 has the charge −1 when bare, and 0 with the passivant. The stack was built round an H atom at this site, so a larger passivant may have less room than one that was there as the insulator grew. In HSE06 the passivant isn't only a cap, as it also bonds to other atoms: in charge 0, Hf53. Such a charge's energies aren't those of one bond. ", "HSE06": -1.12, "HISS": -1.03, "r²SCAN": -0.84}], "agreement": {"margin": 0.05, "all methods": {"on_each_member's_sign": {"agree": 5, "disagree": 0}, "on_each_pair's_order": {"agree": 9, "disagree": 1}}, "HISS against HSE06": {"on_each_member's_sign": {"agree": 5, "disagree": 0}, "on_each_pair's_order": {"agree": 9, "disagree": 0, "too_close_to_tell": 1}, "mean_difference": 0.06, "mean_absolute_difference_as_percent_of_the_mean_size": 13.0, "mean_absolute_difference_in_changes_between_members_as_percent_of_their_mean_size": 37.3}, "r²SCAN against HSE06": {"on_each_member's_sign": {"agree": 5, "disagree": 0}, "on_each_pair's_order": {"agree": 9, "disagree": 1}, "mean_difference": 0.35, "mean_absolute_difference_as_percent_of_the_mean_size": 24.8, "mean_absolute_difference_in_changes_between_members_as_percent_of_their_mean_size": 16.3}}}]}